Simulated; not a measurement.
{"series": "On bare rutile TiO₂(110), one Ti atom takes one OiPr after another", "what_changes": "their number", "about": "These values are gathered from the members' own records, and the series may have further members that aren't given here. A pair of members is compared in the methods that have both. The methods disagree on it if two put it in opposite orders, each by more than any stated margin, and it's otherwise too close to tell if one is within that margin. Signs are counted likewise. A percentage is null where the mean size is within the margin. Agreement between methods doesn't show that they're right.", "quantities": [{"quantity": "the energy to take up the last ligand from its acid, in eV", "methods_and_checks": ["A model of a step in thermal atomic layer etching. Materials and reagents are varied systematically, so this pair needn't be a known or workable etch. Each value is the energy of its equation's right side less the left, so a large positive one is a very unfavourable step. What isn't in square brackets is a gas. Each gas is the one written molecule, though some would condense or form dimers, as those of Al and Ga do strongly. Plane-wave PAW DFT, with no zero-point terms. Learned potentials proposed the structures, r²SCAN+rVV10 converged them, and any other method is a single point on those. RPBE has no dispersion term, so can put a state that dispersion binds, as it does a large adsorbed molecule, far too high. This sort missed our check against whether acetylacetone etches oxide powders continuously, a little or not at all, which tests only an order. Over 9 cases, the energy of an atom's whole removal from one flat face in r²SCAN+rVV10 put 7 of 20 like pairs (35%) in the measured order, where the mark was 75% and chance gives 50%. So these energies alone don't tell which oxides an acid etches. No other acid was tested. Split afterwards, 4 of 6 pairs of one valence were right, but only 3 of the other 14. The likely reason is that these energies lack the entropy of the gas that is used up, and so favour a metal that takes more ligands. With two or more ligands on the atom, one search alone can miss a far lower form. "], "members": [{"member": "1", "note": "[surface] + iPrOH → [Ti with 1 OiPr, 1 H]. OiPr is isopropoxide. Its own record lists a doubt.", "r²SCAN+rVV10": -1.67, "HSE06-D3(BJ)": -1.7, "rev-vdW-DF2": -1.47, "RPBE": -0.57, "ωB97M-V": -1.72}, {"member": "2", "note": "[Ti with 1 OiPr, 1 H] + iPrOH → [Ti with 2 OiPr, 2 H]. OiPr is isopropoxide. By a learned potential, the surface with 2 OiPr on its Ti atom and 2 H on its O atoms is metastable by about 1.3 eV. Its own record lists a doubt.", "r²SCAN+rVV10": -0.1, "HSE06-D3(BJ)": -0.04, "rev-vdW-DF2": 0.0, "RPBE": 1.09, "ωB97M-V": -0.05}, {"member": "3", "note": "[Ti with 2 OiPr, 2 H] + iPrOH → [Ti with 3 OiPr, 3 H]. With 3 OiPr, the Ti atom has moved 5.2 Å from its site, and is already partly removed. OiPr is isopropoxide. By a learned potential, the surface with 2 OiPr on its Ti atom and 2 H on its O atoms is metastable by about 1.3 eV. Its own record lists a doubt.", "r²SCAN+rVV10": -1.96, "HSE06-D3(BJ)": -1.94, "rev-vdW-DF2": -1.76, "RPBE": -0.63, "ωB97M-V": -2.08}, {"member": "4", "note": "[Ti with 3 OiPr, 3 H] + iPrOH → [Ti with 4 OiPr, 4 H]. With 3 OiPr, the Ti atom has moved 5.2 Å from its site, and is already partly removed. With 4 OiPr, 1 of the surface's own O has changed site. That state's energy includes this, on which the methods can differ much. With 4 OiPr, the Ti atom has moved 5.4 Å from its site, and is already partly removed. OiPr is isopropoxide. By a learned potential, the surface with 4 OiPr on its Ti atom and 4 H on its O atoms is metastable by about 0.4 eV. Its own record lists a doubt.", "r²SCAN+rVV10": -0.4, "HSE06-D3(BJ)": -0.33, "rev-vdW-DF2": -0.18, "ωB97M-V": -0.45}]}]}